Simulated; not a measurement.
{"material": "amorphous SiO₂/largely crystalline HfO₂ with an oxide layer of 75% Ta and 25% Mo", "family": "dipole layers between amorphous silica and largely crystalline hafnia", "design": {"dopant": "Mo", "codopant": "Ta", "share": 75}, "added_cations_1e14_per_cm2": {"Mo": 1.81, "Ta": 5.44}, "method": "Learned potentials made this structure. NEP89 quenched the two films, and PET-MAD relaxed them, and then, with every mass set to 25 u, melted the middle of the stack at 5000 K, held it at 3200 K for 4.5 ps, cooled it to 1400 K in 9 ps and then to 100 K, and relaxed it. r²SCAN at 500 eV (PAW, Γ point, dipole correction) then relaxed it for up to 12 steps, towards 0.12 eV/Å. Atoms tagged 0 stayed where the potentials put them, and those tagged 2 moved as one body. The undoped stacks' and crystalline oxides' values were calculated beforehand in the DFT code, with the same PAW files. A threshold shift is the vacuum step of a blank, which is the same stack with a layer of HfO₂, less this stack's.", "check_against_measurements": "This method missed its check: for six elements, differences between mean shifts were 0.32 V off, where 0.25 was allowed and predicting no change gives 0.44. That supports a large change's direction, and not its size. The other quantities are unchecked. No measured shift was compared for Mo.", "limits": "There is no silicon channel, gate metal or fixed charge, and the layer was put at the interface by hand. The potentials have no explicit long-range electrostatics. PET-MAD's energies favour large dipoles more than r²SCAN's do, so it probably exaggerates differences between layers. The slab's free faces can set its gap. The melt's height is fixed by an assumed volume for each oxide, which the added thickness mostly repeats.", "note": "This is one small glass. Its step scatters from glass to glass by 0.6 to 1.2 V, depending on the layer, so only the mean of many is a prediction. A state's shares are as the DFT code divides it among the atoms, and another division would give other shares.", "zero_of_the_shifts": "The blank only adds HfO₂ to HfO₂, which should shift nothing, yet its vacuum step lies 0.26 ± 0.05 V from that of the stack with no layer, for an unknown cause. So the zero of these shifts is unsure by about that much, and those from the blank were mostly more negative than the measured ones.", "threshold_shift_of_all_cells_V": {"mean": -0.332, "standard_error": 0.071, "cells": 123, "mean_from_the_stack_with_no_layer": -0.061}, "r2SCAN": {"vacuum_step_hafnia_less_silica_eV": -1.792, "slab_gap_eV": 3.146, "highest_filled_state_shares": {"O": 0.96, "Si": 0.0, "Hf": 0.04, "Ta": 0.0, "Mo": 0.0}, "lowest_empty_state_shares": {"O": 0.41, "Si": 0.0, "Hf": 0.03, "Ta": 0.02, "Mo": 0.55}, "threshold_shift_V": 0.015, "largest_force_left_eV_per_angstrom": 0.087, "dopants": {"Mo": {"effective_coordination_number": 3.66, "oxygen_bond_angstrom": 1.782, "share_of_its_oxygens_on_Si": 0.22, "share_of_its_oxygens_on_Hf": 0.33}, "Ta": {"effective_coordination_number": 4.99, "oxygen_bond_angstrom": 1.937, "share_of_its_oxygens_on_Si": 0.23, "share_of_its_oxygens_on_Hf": 0.62}}, "Si_O_Si_bridges": 43, "oxygens_on_one_Si": 10, "O_O_bonds": 0}, "structure_from_the_learned_potentials": {"cell_angstrom": [10.5, 10.5, 31.0], "elements": "O O Si O Si Si Si O O O O Si O O O O O O O Si O Si O Si O Si Si O O Si O Si O O O O O Si O O Si O Si Si O O Si O O O O Si Si O O O Si O Si O O O O O O O O Si O Si Si O O O O O Hf O O Hf Hf Hf O O Hf O O O O O Hf O O Hf Hf Hf Hf O O O O O Hf O Hf O O O Hf O O O O O O O Hf Hf Hf Hf Hf O Hf Hf O O O O O O Hf O O Hf O O O Hf O O Hf O O O O O O O O O O Ta O O Ta O Ta O O O Ta O O Ta Mo Ta O O Mo O O O O", "tags": "10101110010010010110101010010010010000111011101000000100111001110110001011212111111121122221121212111121122121122222111111212111111121111221111111111111111111111111111111111", "positions_angstrom": [[3.35, 1.386, 10.351], [4.858, 1.587, 7.954], [4.861, 6.684, 9.835], [4.294, 5.002, 7.032], [0.31, 3.414, 11.874], [3.192, 2.341, 11.672], [9.422, 7.409, 12.012], [9.667, 4.363, 6.437], [8.791, 8.791, 8.58], [1.909, 3.362, 11.552], [9.619, 6.216, 8.1], [8.195, 3.984, 7.057], [4.349, 5.384, 10.646], [8.882, 0.385, 5.485], [7.023, 5.058, 6.701], [9.745, 4.11, 10.807], [2.601, 3.229, 6.221], [3.014, 1.434, 13.025], [7.944, 2.235, 10.811], [2.325, 1.642, 6.322], [8.957, 6.03, 12.658], [7.65, 1.052, 6.331], [3.566, 9.168, 12.157], [9.894, 7.629, 8.836], [0.246, 8.008, 12.79], [5.708, 5.776, 7.289], [1.197, 8.036, 6.561], [5.011, 7.604, 13.709], [0.794, 8.129, 8.158], [0.125, 5.529, 7.006], [5.426, 7.684, 10.974], [8.999, 10.402, 8.586], [2.305, 1.253, 7.925], [5.465, 5.133, 12.983], [0.942, 1.291, 5.579], [7.701, 0.554, 7.883], [5.988, 5.991, 8.877], [3.509, 1.893, 8.831], [8.394, 0.458, 12.658], [6.0, 9.754, 12.416], [5.389, 4.481, 11.514], [0.524, 9.231, 5.708], [5.009, 8.471, 12.327], [9.247, 4.942, 13.826], [7.972, 3.895, 13.777], [8.339, 3.732, 8.654], [7.097, 3.403, 15.05], [3.242, 3.494, 8.841], [4.696, 9.592, 7.397], [5.389, 7.23, 6.627], [7.774, 2.646, 6.278], [4.857, 0.524, 6.696], [4.173, 8.086, 7.305], [6.894, 4.481, 10.863], [3.883, 7.493, 8.799], [3.593, 0.827, 5.712], [8.221, 3.731, 10.274], [2.149, 7.139, 11.026], [7.507, 9.675, 12.967], [1.544, 5.079, 7.666], [6.196, 0.616, 5.798], [10.385, 1.844, 11.898], [9.525, 8.54, 15.065], [9.829, 7.339, 10.447], [0.556, 6.672, 5.94], [9.271, 0.206, 10.132], [4.291, 0.082, 15.163], [10.387, 0.167, 6.065], [2.803, 8.039, 6.444], [2.924, 4.26, 7.436], [9.016, 1.185, 11.373], [10.269, 0.291, 7.676], [2.135, 2.765, 19.137], [8.465, 0.903, 22.753], [6.118, 4.51, 23.691], [0.82, 7.949, 17.023], [1.843, 6.256, 24.668], [5.069, 6.265, 22.219], [0.653, 4.735, 17.06], [1.845, 6.365, 20.776], [3.894, 4.426, 19.01], [0.293, 9.805, 17.874], [5.146, 10.431, 19.068], [8.52, 8.078, 22.659], [9.528, 1.007, 24.446], [10.139, 9.814, 19.935], [0.445, 4.714, 21.052], [6.116, 1.009, 23.698], [8.314, 2.757, 24.792], [3.172, 8.008, 24.629], [7.006, 6.262, 23.073], [8.541, 4.238, 18.596], [9.979, 2.616, 19.983], [1.843, 9.753, 24.671], [4.091, 8.017, 22.762], [7.006, 2.758, 23.073], [1.397, 2.813, 20.988], [8.312, 6.252, 24.788], [9.5, 6.738, 18.96], [5.366, 5.742, 18.804], [2.448, 6.106, 18.818], [7.852, 6.194, 21.076], [9.53, 4.508, 24.433], [5.98, 4.519, 15.472], [1.606, 2.825, 17.093], [3.168, 1.005, 24.619], [0.091, 2.749, 23.729], [3.158, 4.222, 17.145], [7.006, 9.759, 23.076], [8.535, 4.53, 22.744], [2.581, 6.238, 22.775], [8.311, 9.753, 24.799], [0.09, 6.255, 23.732], [0.09, 9.753, 23.741], [6.115, 8.009, 23.7], [0.803, 4.502, 25.505], [4.121, 4.514, 22.809], [4.112, 1.005, 22.784], [8.656, 2.312, 17.902], [8.918, 4.422, 20.678], [9.255, 5.646, 17.294], [7.836, 1.154, 19.303], [9.528, 8.008, 24.441], [8.855, 7.908, 20.509], [3.17, 4.509, 24.617], [3.136, 4.536, 20.9], [1.611, 9.748, 13.733], [2.572, 9.774, 22.81], [8.758, 9.559, 17.853], [3.006, 8.07, 20.95], [2.262, 6.041, 16.686], [5.068, 9.764, 22.243], [0.802, 1.008, 25.515], [9.123, 0.957, 20.87], [4.42, 6.839, 16.464], [1.288, 10.136, 16.021], [5.041, 2.759, 22.257], [1.842, 2.754, 24.666], [0.802, 8.002, 25.513], [7.688, 9.732, 20.842], [1.548, 9.672, 20.946], [7.768, 2.808, 21.208], [2.009, 10.115, 19.009], [0.617, 0.99, 21.549], [10.45, 1.49, 17.512], [3.127, 1.0, 20.883], [2.537, 2.805, 22.778], [0.072, 4.133, 13.308], [6.038, 9.133, 17.007], [8.184, 8.395, 12.303], [4.64, 3.066, 11.728], [5.956, 7.144, 17.697], [1.638, 2.245, 15.18], [4.76, 2.623, 19.076], [6.125, 0.2, 15.637], [0.423, 7.789, 21.089], [7.046, 9.96, 18.651], [8.189, 3.256, 16.244], [9.39, 5.627, 15.259], [6.386, 1.932, 14.825], [2.53, 0.694, 14.703], [7.397, 6.471, 16.877], [1.523, 6.96, 14.916], [4.865, 5.849, 14.615], [0.706, 8.533, 15.022], [3.689, 1.079, 18.988], [3.059, 1.325, 17.181], [7.006, 0.966, 17.137], [1.83, 8.628, 11.758], [3.195, 5.254, 14.802], [7.282, 9.706, 14.59], [6.875, 8.061, 19.173], [1.285, 9.671, 10.56]]}, "structure_after_r2SCAN": {"cell_angstrom": [10.5, 10.5, 31.0], "elements": "O O Si O Si Si Si O O O O Si O O O O O O O Si O Si O Si O Si Si O O Si O Si O O O O O Si O O Si O Si Si O O Si O O O O Si Si O O O Si O Si O O O O O O O O Si O Si Si O O O O O Hf O O Hf Hf Hf O O Hf O O O O O Hf O O Hf Hf Hf Hf O O O O O Hf O Hf O O O Hf O O O O O O O Hf Hf Hf Hf Hf O Hf Hf O O O O O O Hf O O Hf O O O Hf O O Hf O O O O O O O O O O Ta O O Ta O Ta O O O Ta O O Ta Mo Ta O O Mo O O O O", "tags": "10101110010010010110101010010010010000111011101000000100111001110110001011212111111121122221121212111121122121122222111111212111111121111221111111111111111111111111111111111", "positions_angstrom": [[3.432, 1.412, 10.362], [4.858, 1.587, 7.954], [4.905, 6.745, 9.832], [4.294, 5.002, 7.032], [0.459, 3.477, 11.789], [3.338, 2.426, 11.637], [9.602, 7.527, 12.02], [9.667, 4.363, 6.437], [8.791, 8.791, 8.58], [2.062, 3.444, 11.495], [9.619, 6.216, 8.1], [8.195, 3.984, 7.057], [4.43, 5.494, 10.731], [8.882, 0.385, 5.485], [7.023, 5.058, 6.701], [9.864, 4.175, 10.75], [2.601, 3.229, 6.221], [3.215, 1.572, 13.023], [8.057, 2.321, 10.873], [2.325, 1.642, 6.322], [9.212, 6.124, 12.644], [7.65, 1.052, 6.331], [3.745, 9.336, 12.092], [9.894, 7.629, 8.836], [0.392, 8.209, 12.788], [5.708, 5.776, 7.289], [1.197, 8.036, 6.561], [5.206, 7.724, 13.605], [0.794, 8.129, 8.158], [0.125, 5.529, 7.006], [5.535, 7.808, 10.878], [8.999, 10.402, 8.586], [2.305, 1.253, 7.925], [5.633, 5.172, 12.999], [0.942, 1.291, 5.579], [7.701, 0.554, 7.883], [5.988, 5.991, 8.877], [3.509, 1.893, 8.831], [8.619, 0.523, 12.669], [6.2, 9.871, 12.322], [5.518, 4.568, 11.512], [0.524, 9.231, 5.708], [5.177, 8.614, 12.236], [9.49, 5.031, 13.796], [8.18, 4.036, 13.787], [8.339, 3.732, 8.654], [7.313, 3.598, 15.078], [3.242, 3.494, 8.841], [4.696, 9.592, 7.397], [5.389, 7.23, 6.627], [7.774, 2.646, 6.278], [4.857, 0.524, 6.696], [4.173, 8.086, 7.305], [7.019, 4.586, 10.862], [3.883, 7.493, 8.799], [3.593, 0.827, 5.712], [8.319, 3.795, 10.273], [2.281, 7.3, 11.055], [7.679, 9.768, 12.931], [1.544, 5.079, 7.666], [6.196, 0.616, 5.798], [10.553, 1.902, 11.778], [9.808, 8.767, 15.173], [9.939, 7.412, 10.447], [0.556, 6.672, 5.94], [9.286, 0.233, 10.122], [4.583, 0.242, 15.132], [10.387, 0.167, 6.065], [2.803, 8.039, 6.444], [2.924, 4.26, 7.436], [9.15, 1.252, 11.344], [10.269, 0.291, 7.676], [2.526, 2.934, 19.113], [8.904, 1.061, 22.72], [6.557, 4.693, 23.662], [1.263, 8.186, 17.035], [2.282, 6.439, 24.639], [5.512, 6.45, 22.191], [0.95, 4.911, 17.056], [2.267, 6.533, 20.764], [4.264, 4.624, 18.952], [0.67, 10.017, 17.884], [5.531, 10.665, 19.028], [8.963, 8.278, 22.618], [9.967, 1.19, 24.417], [10.568, 10.006, 19.942], [0.884, 4.911, 21.054], [6.555, 1.192, 23.669], [8.753, 2.94, 24.764], [3.612, 8.191, 24.6], [7.445, 6.445, 23.044], [8.876, 4.309, 18.633], [10.44, 2.813, 20.053], [2.282, 9.936, 24.642], [4.529, 8.203, 22.735], [7.445, 2.942, 23.044], [1.834, 2.993, 20.991], [8.751, 6.435, 24.759], [9.789, 6.842, 18.86], [5.727, 5.934, 18.769], [2.805, 6.284, 18.804], [8.284, 6.374, 21.062], [9.969, 4.691, 24.404], [6.186, 4.695, 15.488], [1.942, 3.033, 17.079], [3.608, 1.189, 24.59], [0.53, 2.933, 23.701], [3.47, 4.422, 17.117], [7.445, 9.943, 23.047], [8.966, 4.709, 22.722], [3.029, 6.42, 22.753], [8.75, 9.937, 24.77], [0.53, 6.438, 23.703], [0.529, 9.936, 23.712], [6.554, 8.192, 23.671], [1.242, 4.686, 25.477], [4.563, 4.699, 22.784], [4.554, 1.19, 22.759], [8.944, 2.43, 17.835], [9.357, 4.588, 20.661], [9.473, 5.682, 17.237], [8.225, 1.339, 19.315], [9.967, 8.191, 24.413], [9.259, 8.063, 20.422], [3.61, 4.692, 24.589], [3.568, 4.706, 20.869], [1.874, 9.892, 13.745], [3.018, 9.96, 22.784], [9.145, 9.694, 17.923], [3.42, 8.255, 20.932], [2.537, 6.251, 16.679], [5.512, 9.95, 22.208], [1.242, 1.191, 25.486], [9.572, 1.143, 20.848], [4.705, 7.024, 16.436], [1.567, 10.356, 16.007], [5.486, 2.943, 22.229], [2.281, 2.938, 24.637], [1.241, 8.185, 25.484], [8.088, 9.887, 20.766], [1.979, 9.847, 20.924], [8.204, 2.981, 21.197], [2.408, 10.33, 18.989], [1.064, 1.157, 21.559], [10.779, 1.678, 17.524], [3.563, 1.206, 20.854], [2.988, 2.987, 22.763], [0.249, 4.154, 13.246], [6.357, 9.321, 17.007], [8.32, 8.446, 12.329], [4.793, 3.136, 11.651], [6.27, 7.342, 17.652], [1.927, 2.44, 15.183], [5.149, 2.834, 18.972], [6.403, 0.346, 15.646], [0.826, 7.939, 20.983], [7.423, 10.134, 18.677], [8.416, 3.558, 16.286], [9.7, 5.73, 15.213], [6.655, 2.105, 14.891], [2.806, 0.871, 14.731], [7.691, 6.65, 16.815], [1.742, 7.128, 14.911], [5.079, 6.015, 14.584], [0.981, 8.721, 15.041], [4.06, 1.301, 18.941], [3.413, 1.523, 17.124], [7.433, 1.085, 17.109], [1.986, 8.808, 11.756], [3.407, 5.447, 14.799], [7.45, 9.804, 14.551], [7.211, 8.224, 19.136], [1.405, 9.81, 10.542]]}, "run_times": ["melt and quench of 2 cells with the learned potential PET-MAD, 64 runs (173 atoms): 2,261 to 5,002 s each on 4 vCPUs (AMD EPYC, Intel Xeon).", "r²SCAN relaxation, 128 runs (173 atoms): 143 to 1,154 s each on 16 vCPUs (AMD EPYC, Intel Xeon).", "HSE06 single point, 4 runs (173 atoms): 465 to 1,065 s each on 16 vCPUs (AMD EPYC, Intel Xeon)."]}